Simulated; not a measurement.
{"formula": "CaLa3Y2Se6", "space_group": "C2/m", "property": "orbital make-up of the electronic states", "method": {"name": "r²SCAN+rVV10, with Löwdin's projections of the states", "program": "our DFT code", "known_error": "In our tests on 61 crystals, our DFT code and VASP agreed within 0.05 eV on a centre and 1 point on a share nine times in ten, but another choice of orbitals often changes a share by 10 to 60% of itself, and typically moves a centre by 0.1 eV, or by 0.3 for an early metal's d and 0.7 for a metal's p."}, "notes": ["Our DFT code projects the states on free atoms' orbitals, made orthogonal by Löwdin's method, and our own script averages over energy, so counts and shares are approximate.", "A shell's centre is the mean energy of the middle 80% of its filled states, over all its element's atoms, and its marks are the means around their 10% and 90% points. Its count includes its share of the bonds, so a formally empty shell has one too.", "Energies are from the Fermi level, and states are counted down to −12 eV, or −17 for La 5d, Y 4d and Se 4p. A shell may have gaps between its marks, so its centre is a mean and needn't be a level. Weight in a distant band can pull a mark far out, and the centre too.", "Densities of states are of both spins, and are converged to about 5%, except beside narrow peaks and in dips. Those at the Fermi level are averaged over about 0.1 eV, so beside a steep edge they take in its tail.", "The rest of the states lies in shells that aren't named, such as most elements' outer s, or in no orbital, as between the atoms. Most metals' empty p shells aren't projected on, so their neighbours' counts and shares take in part of that weight.", "The empty d shell of Ca is projected on for the shares, and not for the counts.", "The d shells of Ca, La and Y are wide enough to take in part of the neighbours' states, so their weight in the filled states and at the Fermi level can be too high.", "The f shell of La is empty in the free atom, so its count is mixed in from other states, and its weight in the filled states and at the Fermi level depends much on the projection.", "These states are calculated without spin–orbit coupling, which would split Se 4p."], "values": {"filled_shells": {"La 5d": {"electrons_per_atom": 2.2, "centre_eV": null, "lower_mark_eV": null, "upper_mark_eV": -0.3}, "La 4f": {"electrons_per_atom": 0.2, "centre_eV": -2.42, "lower_mark_eV": -5.0, "upper_mark_eV": -0.1}, "Y 4d": {"electrons_per_atom": 2.1, "centre_eV": null, "lower_mark_eV": null, "upper_mark_eV": -0.3}, "Se 4p": {"electrons_per_atom": 4.6, "centre_eV": -4.68, "lower_mark_eV": -5.8, "upper_mark_eV": -3.9}}, "states_at_the_fermi_level_per_eV_per_atom": 0.46, "mean_states_per_eV_per_atom_in_ranges_from_the_fermi_level": {"−1.5 to 0 eV": 0.27, "−0.3 to 0 eV": 0.41, "0 to 0.3 eV": 0.53, "0 to 1.5 eV": 1.1}, "shares_at_the_fermi_level_percent": {"La 5d": 49, "Y 4d": 24, "La 4f": 10, "Se 4p": 7, "Ca 3d": 4, "the rest": 6}, "states_at_the_fermi_level_per_eV_per_atom_of_its_element": {"Ca 3d": 0.21, "La 5d": 0.89, "La 4f": 0.19, "Y 4d": 0.66, "Se 4p": 0.064}}, "structure": {"cell": {"a": 7.215, "b": 12.509, "c": 7.338, "beta": 109.17}, "sites": [["Ca", "2a", 0, 0, 0], ["La", "2d", 0, 0.5, 0.5], ["La", "4h", 0, 0.1649, 0.5], ["Y", "4g", 0, 0.3329, 0], ["Se", "4i", 0.2581, 0, 0.7707], ["Se", "8j", 0.2447, 0.1673, 0.2322]], "relaxed_in": "r²SCAN+rVV10", "starting_structure": "a calculated one from the Alexandria database"}, "ground_state": {"method": "r²SCAN+rVV10", "program": "our DFT code", "energy_above_hull_meV_per_atom": 17, "magnetic_order": "none"}, "notes_on_the_results": {"notes": ["Part of La 5d lies far down, among the s bands, which pull its lower mark down to −9.7 eV, and can pull its centre too, which comes out at −3.30 eV, so neither is given as a value.", "Part of Y 4d lies far down, among the s bands, which pull its lower mark down to −10.4 eV, and can pull its centre too, which comes out at −3.77 eV, so neither is given as a value.", "Within 1.5 eV of the Fermi level the density of states, per eV and atom and averaged over about 0.1 eV, is highest (3.86) at the upper end of that range. Within 1.5 eV of the Fermi level it is lowest (0.086) at the lower end of that range."]}, "run_times": {"this_property": ["Our DFT code, r²SCAN+rVV10 single point with density of states, 2 runs (12 atoms, 180 k-points, 1,210-point k-mesh for the density of states): 65 to 82 s each on 16 vCPUs (AMD EPYC).", "Of these, the runs added for the analysis of the shells (methods run: r²SCAN+rVV10) used 17 vCPU-minutes.", "Of these, the runs added for the analysis of the Fermi level (methods run: r²SCAN+rVV10) used 22 vCPU-minutes.", "A calculation may also rest on runs that weren't added for it."]}}